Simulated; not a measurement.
{"material": "amorphous SiO₂/largely crystalline HfO₂ with an oxide layer of 75% Ra and 25% Dy", "family": "dipole layers between amorphous silica and largely crystalline hafnia", "design": {"dopant": "Ra", "codopant": "Dy", "share": 25}, "added_cations_1e14_per_cm2": {"Dy": 1.81, "Ra": 5.44}, "method": "Learned potentials made this structure. NEP89 quenched the two films, and PET-MAD relaxed them, and then, with every mass set to 25 u, melted the middle of the stack at 5000 K, held it at 3200 K for 4.5 ps, cooled it to 1400 K in 9 ps and then to 100 K, and relaxed it. r²SCAN in our DFT code at 500 eV (PAW, Γ point, dipole correction) then relaxed it for up to 12 steps, towards 0.12 eV/Å. Atoms tagged 0 stayed where the potentials put them, and those tagged 2 moved as one body. The undoped stacks' and crystalline oxides' values were calculated beforehand in our DFT code, with the same PAW files. A threshold shift is the vacuum step of a blank, which is the same stack with a layer of HfO₂, less this stack's. The learned potential is poor for open 4f shells, so it melted Y in place of Dy, and only the DFT relaxation tells the two apart. There Dy is trivalent, with its 4f electrons held in the core, so their levels are left out of the gap.", "check_against_measurements": "This method missed its check: for six elements, differences between mean shifts were 0.32 V off, where 0.25 was allowed and predicting no change gives 0.44. That supports a large change's direction, and not its size. The other quantities are unchecked. Measured with Dy alone, in other stacks: about −0.25 V from a 1 nm cap, of which an unknown share reached the interface (Van Elshocht et al., Journal of Vacuum Science and Technology B 27, 209, 2009). No measured shift was compared for Ra.", "limits": "There is no silicon channel, gate metal or fixed charge, and the layer was put at the interface by hand. The potentials have no explicit long-range electrostatics. PET-MAD's energies favour large dipoles more than r²SCAN's do, so it probably exaggerates differences between layers. The slab's free faces can set its gap. The melt's height is fixed by an assumed volume for each oxide, which the added thickness mostly repeats.", "note": "This is one small glass. Its step scatters from glass to glass by 0.6 to 1.2 V, depending on the layer, so only the mean of many is a prediction. A state's shares are as our DFT code divides it among the atoms, and another division would give other shares.", "caution": "Some of these results are doubtful; see the notes after them.", "zero_of_the_shifts": "The blank only adds HfO₂ to HfO₂, which should shift nothing, yet its vacuum step lies 0.26 ± 0.05 V from that of the stack with no layer, for an unknown cause. So the zero of these shifts is unsure by about that much, and those from the blank were mostly more negative than the measured ones.", "threshold_shift_of_all_cells_V": {"mean": -1.025, "standard_error": 0.08, "cells": 124, "mean_from_the_stack_with_no_layer": -0.768}, "r2SCAN": {"vacuum_step_hafnia_less_silica_eV": -0.044, "slab_gap_eV": 3.298, "highest_filled_state_shares": {"O": 0.93, "Si": 0.0, "Hf": 0.01, "Dy": 0.03, "Ra": 0.03}, "lowest_empty_state_shares": {"O": 0.59, "Si": 0.14, "Hf": 0.0, "Dy": 0.17, "Ra": 0.09}, "threshold_shift_V": -1.883, "largest_force_left_eV_per_angstrom": 0.089, "dopants": {"Dy": {"effective_coordination_number": 3.46, "oxygen_bond_angstrom": 2.115, "share_of_its_oxygens_on_Si": 0.5, "share_of_its_oxygens_on_Hf": 0.17}, "Ra": {"effective_coordination_number": 5.33, "oxygen_bond_angstrom": 2.768, "share_of_its_oxygens_on_Si": 0.2, "share_of_its_oxygens_on_Hf": 0.7}}, "Si_O_Si_bridges": 45, "oxygens_on_one_Si": 6, "O_O_bonds": 0}, "structure_from_the_learned_potentials": {"cell_angstrom": [10.5, 10.5, 30.0], "elements": "O O O O Si O O Si Si Si O O Si O O O O Si Si O O O O O Si Si O Si O O O O O Si Si Si O Si Si Si Si O O O O O O Si O O O O O O O O O O Si Si Si O O Si O O Si O O O Si O O O O O Hf O O Hf O O O O Hf O O O O O O O Hf O Hf O Hf O O Hf O O Hf Hf Hf Hf O Hf Hf O O Hf O O Hf O O O O O O Hf Hf O Hf O O O O O Hf Hf Hf O O Hf O Hf O O Hf O O O O Dy Ra O O Ra O Ra O O O Dy Ra O Ra Ra O", "tags": "10110100000110001001000101100101011111111000110110010101111011101001000121111222212212211111221112221112111221121212212121112112121222221221122211111111111111111", "positions_angstrom": [[1.041, 5.977, 14.957], [8.428, 9.501, 7.466], [1.338, 2.557, 9.641], [2.302, 6.753, 12.884], [6.46, 1.243, 5.989], [9.095, 8.296, 11.666], [7.334, 5.438, 5.706], [0.918, 10.482, 6.503], [5.293, 10.36, 8.234], [8.407, 6.592, 6.164], [3.147, 2.494, 6.072], [10.021, 6.309, 12.979], [8.046, 9.401, 11.041], [2.041, 4.934, 6.042], [6.105, 4.55, 7.956], [6.341, 0.931, 7.582], [7.076, 2.164, 10.19], [0.314, 2.493, 8.316], [7.405, 8.448, 8.161], [2.868, 9.167, 9.402], [0.814, 1.424, 7.226], [8.409, 8.034, 5.334], [5.873, 8.886, 7.772], [5.282, 5.412, 9.974], [0.693, 5.272, 6.91], [6.446, 0.454, 13.267], [5.554, 10.198, 14.351], [3.574, 0.929, 6.117], [9.287, 2.164, 8.709], [4.74, 2.889, 10.035], [3.861, 0.274, 7.593], [5.18, 10.268, 9.854], [2.281, 0.068, 5.605], [1.28, 9.394, 9.256], [3.394, 7.035, 11.722], [0.949, 7.045, 13.742], [6.153, 3.987, 11.984], [1.032, 6.589, 9.706], [8.646, 1.841, 10.185], [9.137, 6.69, 11.599], [3.783, 9.83, 10.554], [7.872, 6.982, 7.657], [10.147, 10.115, 5.555], [5.003, 0.852, 5.319], [7.054, 9.768, 12.258], [0.553, 8.109, 9.872], [0.218, 3.897, 7.575], [5.881, 2.576, 11.182], [3.126, 0.713, 11.054], [9.927, 5.966, 6.139], [1.153, 6.205, 8.138], [3.789, 8.634, 11.668], [7.592, 0.254, 5.329], [2.504, 6.405, 10.446], [3.555, 4.084, 8.083], [5.548, 1.456, 12.286], [4.825, 6.357, 12.179], [7.596, 6.095, 11.549], [1.666, 1.396, 10.799], [6.264, 4.364, 6.324], [6.01, 5.501, 11.415], [0.821, 0.148, 10.161], [10.221, 5.895, 10.549], [4.898, 4.13, 8.996], [8.774, 0.254, 10.574], [6.743, 2.852, 5.874], [3.355, 4.049, 6.457], [9.3, 2.766, 11.297], [0.94, 9.397, 7.707], [4.732, 4.597, 5.769], [8.635, 9.6, 5.856], [7.466, 8.574, 9.776], [4.498, 9.57, 22.865], [8.579, 2.673, 18.879], [4.358, 8.114, 17.073], [5.298, 9.291, 19.768], [9.802, 4.381, 19.045], [7.267, 0.823, 24.625], [1.97, 9.568, 22.659], [0.727, 2.57, 24.248], [7.267, 7.826, 24.637], [8.349, 6.066, 19.065], [7.267, 4.319, 24.631], [4.824, 4.324, 24.674], [4.266, 0.641, 19.174], [4.824, 7.818, 24.676], [4.503, 2.572, 22.86], [8.047, 9.168, 18.945], [8.387, 0.762, 21.062], [8.476, 4.326, 21.016], [3.162, 4.428, 20.983], [2.835, 9.596, 18.916], [5.972, 2.57, 24.254], [9.746, 9.569, 22.868], [4.385, 4.508, 19.161], [5.486, 6.417, 19.516], [7.472, 2.52, 20.531], [4.825, 0.822, 24.676], [7.218, 6.079, 22.676], [5.971, 9.57, 24.257], [2.952, 6.038, 18.86], [3.051, 7.797, 20.917], [10.312, 0.914, 18.145], [0.722, 6.07, 24.25], [1.827, 2.601, 20.483], [1.598, 9.633, 20.545], [0.453, 7.9, 20.952], [3.384, 7.82, 23.145], [5.967, 6.071, 24.257], [0.648, 4.34, 20.631], [0.658, 0.905, 20.286], [8.631, 7.822, 23.158], [3.406, 2.572, 19.148], [7.217, 9.572, 22.672], [7.086, 5.844, 20.567], [4.501, 6.072, 22.857], [10.08, 4.324, 24.678], [0.731, 2.817, 18.655], [2.021, 7.823, 24.623], [6.082, 4.017, 20.172], [9.747, 6.074, 22.864], [1.727, 6.12, 20.561], [7.087, 9.766, 20.532], [3.12, 0.756, 21.008], [3.387, 4.321, 23.142], [4.731, 0.778, 17.263], [4.705, 4.096, 17.319], [1.974, 2.573, 22.659], [8.052, 7.795, 21.056], [2.021, 4.317, 24.616], [4.108, 7.835, 18.985], [3.389, 0.82, 23.142], [8.635, 4.322, 23.157], [10.08, 0.822, 24.677], [9.75, 2.574, 22.864], [0.726, 9.568, 24.249], [8.871, 0.593, 16.835], [8.638, 0.822, 23.154], [2.02, 0.818, 24.613], [6.113, 1.144, 19.913], [9.488, 7.804, 19.563], [1.971, 6.077, 22.663], [10.078, 7.818, 24.681], [7.223, 2.576, 22.67], [9.09, 7.313, 16.068], [0.215, 3.876, 12.263], [7.136, 8.82, 16.512], [0.83, 8.566, 14.145], [1.146, 0.872, 16.686], [2.096, 3.451, 16.538], [0.338, 6.323, 18.97], [6.732, 2.302, 16.558], [0.134, 9.39, 18.83], [1.305, 2.0, 12.235], [9.955, 4.453, 17.064], [9.438, 5.346, 15.291], [3.413, 9.912, 15.43], [10.021, 3.506, 14.161], [10.02, 0.722, 14.198], [0.993, 7.871, 16.841], [7.568, 1.305, 14.024]]}, "structure_after_r2SCAN": {"cell_angstrom": [10.5, 10.5, 30.0], "elements": "O O O O Si O O Si Si Si O O Si O O O O Si Si O O O O O Si Si O Si O O O O O Si Si Si O Si Si Si Si O O O O O O Si O O O O O O O O O O Si Si Si O O Si O O Si O O O Si O O O O O Hf O O Hf O O O O Hf O O O O O O O Hf O Hf O Hf O O Hf O O Hf Hf Hf Hf O Hf Hf O O Hf O O Hf O O O O O O Hf Hf O Hf O O O O O Hf Hf Hf O O Hf O Hf O O Hf O O O O Dy Ra O O Ra O Ra O O O Dy Ra O Ra Ra O", "tags": "10110100000110001001000101100101011111111000110110010101111011101001000121111222212212211111221112221112111221121212212121112112121222221221122211111111111111111", "positions_angstrom": [[0.803, 5.824, 14.988], [8.428, 9.501, 7.466], [1.355, 2.535, 9.606], [2.207, 6.638, 12.937], [6.46, 1.243, 5.989], [9.04, 8.258, 11.656], [7.334, 5.438, 5.706], [0.918, 10.482, 6.503], [5.293, 10.36, 8.234], [8.407, 6.592, 6.164], [3.147, 2.494, 6.072], [9.932, 6.219, 12.938], [8.006, 9.382, 11.043], [2.041, 4.934, 6.042], [6.105, 4.55, 7.956], [6.341, 0.931, 7.582], [7.074, 2.185, 10.175], [0.314, 2.493, 8.316], [7.405, 8.448, 8.161], [2.854, 9.119, 9.363], [0.814, 1.424, 7.226], [8.409, 8.034, 5.334], [5.873, 8.886, 7.772], [5.242, 5.41, 9.972], [0.693, 5.272, 6.91], [6.237, 0.366, 13.246], [5.223, 10.046, 14.152], [3.574, 0.929, 6.117], [9.287, 2.164, 8.709], [4.736, 2.872, 9.996], [3.861, 0.274, 7.593], [5.163, 10.208, 9.844], [2.281, 0.068, 5.605], [1.269, 9.374, 9.259], [3.289, 6.973, 11.772], [0.819, 6.907, 13.79], [6.085, 3.96, 11.982], [0.973, 6.567, 9.713], [8.641, 1.821, 10.184], [9.073, 6.652, 11.578], [3.756, 9.766, 10.538], [7.872, 6.982, 7.657], [10.147, 10.115, 5.555], [5.003, 0.852, 5.319], [7.008, 9.758, 12.237], [0.522, 8.097, 9.86], [0.218, 3.897, 7.575], [5.857, 2.548, 11.16], [3.12, 0.674, 10.98], [9.927, 5.966, 6.139], [1.153, 6.205, 8.138], [3.687, 8.565, 11.648], [7.592, 0.254, 5.329], [2.424, 6.36, 10.475], [3.555, 4.084, 8.083], [5.466, 1.405, 12.194], [4.737, 6.296, 12.196], [7.517, 6.078, 11.544], [1.67, 1.384, 10.777], [6.264, 4.364, 6.324], [5.946, 5.482, 11.426], [0.809, 0.14, 10.135], [10.132, 5.895, 10.487], [4.898, 4.13, 8.996], [8.726, 0.218, 10.512], [6.743, 2.852, 5.874], [3.355, 4.049, 6.457], [9.314, 2.722, 11.298], [0.94, 9.397, 7.707], [4.732, 4.597, 5.769], [8.635, 9.6, 5.856], [7.447, 8.545, 9.766], [3.841, 9.32, 22.862], [7.956, 2.475, 18.887], [3.822, 7.884, 17.097], [4.702, 9.064, 19.826], [9.211, 4.132, 19.001], [6.61, 0.573, 24.622], [1.312, 9.318, 22.656], [0.07, 2.32, 24.244], [6.609, 7.576, 24.633], [7.75, 5.786, 19.046], [6.609, 4.069, 24.628], [4.166, 4.074, 24.67], [3.707, 0.414, 19.166], [4.166, 7.568, 24.673], [3.845, 2.322, 22.857], [7.442, 8.911, 18.906], [7.782, 0.52, 21.068], [7.871, 4.08, 21.036], [2.535, 4.185, 20.986], [2.271, 9.352, 18.914], [5.315, 2.321, 24.251], [9.088, 9.319, 22.865], [3.804, 4.288, 19.192], [4.882, 6.17, 19.582], [6.867, 2.28, 20.536], [4.168, 0.572, 24.673], [6.561, 5.829, 22.673], [5.313, 9.32, 24.254], [2.366, 5.825, 18.854], [2.424, 7.563, 20.923], [9.831, 0.646, 18.137], [0.064, 5.821, 24.247], [1.229, 2.36, 20.462], [1.005, 9.374, 20.53], [-0.175, 7.634, 20.914], [2.726, 7.57, 23.142], [5.309, 5.821, 24.254], [0.035, 4.095, 20.61], [0.067, 0.663, 20.287], [7.974, 7.572, 23.155], [2.819, 2.339, 19.153], [6.559, 9.322, 22.669], [6.507, 5.598, 20.566], [3.844, 5.822, 22.854], [9.422, 4.074, 24.675], [0.152, 2.572, 18.634], [1.363, 7.574, 24.62], [5.479, 3.779, 20.21], [9.09, 5.824, 22.861], [1.108, 5.876, 20.538], [6.51, 9.515, 20.506], [2.506, 0.516, 21.01], [2.73, 4.072, 23.139], [4.278, 0.582, 17.311], [4.191, 3.894, 17.366], [1.316, 2.323, 22.656], [7.476, 7.546, 21.029], [1.363, 4.067, 24.613], [3.566, 7.608, 18.998], [2.731, 0.571, 23.139], [7.977, 4.072, 23.154], [9.423, 0.572, 24.673], [9.092, 2.324, 22.861], [0.068, 9.318, 24.246], [8.393, 0.405, 16.843], [7.98, 0.572, 23.151], [1.363, 0.568, 24.61], [5.536, 0.904, 19.908], [8.893, 7.542, 19.484], [1.313, 5.827, 22.66], [9.42, 7.569, 24.677], [6.565, 2.326, 22.667], [8.715, 7.114, 16.064], [0.214, 3.794, 12.364], [6.681, 8.679, 16.406], [0.711, 8.43, 14.181], [0.686, 0.56, 16.714], [1.623, 3.231, 16.55], [-0.245, 6.06, 18.924], [6.324, 2.201, 16.662], [-0.424, 9.142, 18.825], [1.348, 1.981, 12.212], [9.314, 4.171, 17.01], [9.142, 5.216, 15.263], [3.063, 9.831, 15.426], [10.04, 3.359, 14.206], [9.719, 0.586, 14.374], [0.735, 7.709, 16.939], [7.263, 1.218, 14.111]]}, "notes_on_the_results": {"known_limit": "Where our DFT code holds a lanthanide's 4f shell in the core, it uses pslibrary's PAW files with an added f projector. That projector was set by agreement with VASP, so a repeat in VASP isn't wholly independent. "}, "run_times": ["melt and quench of 2 cells with the learned potential PET-MAD, 64 runs (161 atoms): 2,037 to 5,938 s each on 4 vCPUs (AMD EPYC, Intel Xeon).", "r²SCAN relaxation in our DFT code, 127 runs (161 atoms): 320 to 2,757 s each on 16 vCPUs (AMD EPYC, Intel Xeon).", "HSE06 single point in our DFT code, 4 runs (161 atoms): 553 to 1,303 s each on 16 vCPUs (AMD EPYC, Intel Xeon)."]}